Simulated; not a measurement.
{"formula": "Ba4GaNbO8", "space_group": "P2_1/c", "property": "spin–orbit splittings at the band edges", "method": {"name": "r²SCAN with spin–orbit coupling", "program": "dft", "known_error": "In our tests on 11 semiconductors with no atom heavier than tellurium, r²SCAN's split-off energies were typically 5% under the measured ones (in Carrier and Wei, arXiv:cond-mat/0403409), while its gaps are usually too narrow, and its spin splittings have had only one test against measurement (Sakano et al., arXiv:1205.3005)."}, "notes": ["The bands, and so the gap, were made self-consistent with spin–orbit coupling, with no atom moved.", "The crystal has an inversion, which with time reversal keeps every level twofold, so no band's spins are split.", "Coordinates of k are in the reciprocal axes of the conventional cell.", "The remaining notes are on the crystal's structure and ground state.", "In a wide-gap oxide of Ti, V, Nb, Ta, Mo or W, the gap in r²SCAN is typically 0 to 15% below the measured edge of absorption, by our tests."], "structure": {"cell": {"a": 7.526, "b": 6.031, "c": 20.921, "beta": 98.12}, "sites": [["Ba", "4e", 0.0137, 0.2445, 0.3623], ["Ba", "4e", 0.2032, 0.2264, 0.0474], ["Ba", "4e", 0.3518, 0.7243, 0.288], ["Ba", "4e", 0.4662, 0.7385, 0.0972], ["Ga", "4e", 0.2351, 0.7204, 0.9403], ["Nb", "4e", 0.1559, 0.2379, 0.2117], ["O", "4e", 0.0002, 0.5023, 0.2486], ["O", "4e", 0.0502, 0.7303, 0.3688], ["O", "4e", 0.1547, 0.6964, 0.5168], ["O", "4e", 0.2627, 0.0827, 0.4452], ["O", "4e", 0.2763, 0.0304, 0.6699], ["O", "4e", 0.2843, 0.0078, 0.1766], ["O", "4e", 0.3118, 0.2421, 0.7918], ["O", "4e", 0.4375, 0.6522, 0.4174]], "relaxed_in": "r²SCAN", "starting_structure": "a guess, made by putting other elements into another crystal's structure, and relaxing or resizing it with learned potentials"}, "values": {"r²SCAN_gap_without_the_coupling_eV": 3.66, "r²SCAN_gap_with_the_coupling_eV": 3.65, "valence_top_at": "Γ", "conduction_bottom_at": "zone-boundary point k = (0.5, 0, 0)", "valence_spin_splitting_meV": 0, "valence_spin_splitting_coefficient_α_eV_Å": 0, "conduction_spin_splitting_meV": 0, "conduction_spin_splitting_coefficient_α_eV_Å": 0}, "ground_state": {"method": "r²SCAN", "program": "dft", "energy_above_hull_meV_per_atom": 0, "magnetic_order": "none"}, "notes_on_the_results": {"notes": ["Without the coupling, neither edge is a threefold level that lies clear of the other bands, so no split-off energy is given."]}, "run_times": {"this_property": ["r²SCAN+SOC single point with band energies (56 atoms, 12 k-points, with a search for the band edges over many further k-points): 78 s on 16 vCPUs (AMD EPYC)."]}}